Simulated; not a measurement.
{"formula": "CrNbSe5", "space_group": "P2_1/m", "property": "magnetic ground state among collinear orders", "method": {"name": "r²SCAN+rVV10", "program": "dft", "known_error": "On metals of V to Ni other than oxides and halides in our tests, it told rightly whether a magnet has a net moment or is an antiferromagnet in 82 of 96, made strong magnets' net moments 14% too large on average, and gave moments to 13 of 22 that have no magnetic order."}, "notes": ["The moments are spins alone, and a site's is that within a sphere whose radius is about 0.4 of its atom's shortest bond.", "A label such as Se1 counts that element's sites, in the structure's order.", "The polarisation is averaged over about 0.1 eV.", "Moments that are too large can reverse the polarisation's sign, as they do in iron.", "In our tests, without rVV10, r²SCAN made most magnetic metals' net moments too large, a few by over half. A weak moment can be several times too large, and even a large one may not be real.", "Without a U, r²SCAN+rVV10 can turn an insulating sulfide or selenide with moments into a metal, as r²SCAN did GaV₄S₈ in our tests, though most such metals had no gap in HSE06 either."], "caution": "Some of these results are doubtful; see the notes after them.", "values": {"magnetic_order": "ferromagnetic", "kind_of_order_is_decided_in_this_method": false, "net_moment_μB_per_formula_unit": 2.86, "magnetisation_T": 0.22, "site_moments_μB": {"Cr": 2.81, "Nb": 0.09, "Se1": -0.03, "Se2": -0.13, "Se5": -0.11}, "spin_polarisation_at_fermi_level_percent": 25, "list_of_orders": [{"order": "parallel spins", "energy_meV_per_magnetic_atom": 0}, {"order": "spins opposed in none of the Cr–Cr pairs at 3.53 Å, none at 7.31 Å and all at 7.95 Å", "energy_meV_per_magnetic_atom": 1.3}, {"order": "spins opposed in none of the Cr–Cr pairs at 3.53 Å, all at 7.31 Å and all at 7.95 Å", "energy_meV_per_magnetic_atom": 6.3}, {"order": "spins opposed in none of the Cr–Cr pairs at 3.53 Å, all at 7.31 Å and none at 7.95 Å", "energy_meV_per_magnetic_atom": 7.2}]}, "structure": {"cell": {"a": 9.15, "b": 3.539, "c": 10.467, "beta": 116.79}, "sites": [["Cr", "2e", 0.0736, 0.25, 0.3948], ["Nb", "2e", 0.7644, 0.25, 0.8619], ["Se", "2e", 0.019, 0.25, 0.1347], ["Se", "2e", 0.1394, 0.25, 0.6513], ["Se", "2e", 0.3358, 0.25, 0.0041], ["Se", "2e", 0.4758, 0.25, 0.2579], ["Se", "2e", 0.72, 0.25, 0.5856]], "relaxed_in": "r²SCAN+rVV10", "starting_structure": "a calculated one from the Materials Project"}, "ground_state": {"method": "r²SCAN+rVV10", "program": "dft", "energy_above_hull_meV_per_atom": 0}, "notes_on_the_results": {"notes": ["By their coarse meshes of k-points, the list's energies can be several meV off.", "The magnetic order is undecided, since the lowest states are too close to rank with confidence. One of them has opposed spins and no net moment, and the values are for another.", "This is the lowest state found from 11 collinear starts. The list's distances and energies, per Cr, are from rougher runs with fewer k-points, on the structure relaxed from parallel spins. With the full k-points, and relaxed only where that promised a gain, the best other state lies 0.9 meV per Cr higher. The list leaves out further states, from +15.8 up."]}}